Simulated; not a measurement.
{"series": "Responses to fields and strains: Fluorite oxides with 2 La on cation sites and 2 P on cation sites, in a cell of 32 formula units, stress-free", "what_changes": "the host", "about": "These values are gathered from the members' own records, and the series may have further members that aren't given here. A pair of members is compared in the methods that have both. The methods disagree on it if two put it in opposite orders, each by more than any stated margin, and it's otherwise too close to tell if one is within that margin. Signs are counted likewise. A percentage is null where the mean size is within the margin. Agreement between methods doesn't show that they're right.", "quantities": [{"quantity": "the polar phase's mean static permittivity", "methods_and_checks": ["DFT, for one domain at 0 K, from structures that the learned potential PET-MAD proposed. Each functional has its own relaxations. Against measurements, the static permittivity of stress-free cells in r²SCAN+rVV10 had errors of −31 to +145% (8 values) in HfO2 and its alloys and −11 to +27% (6 values) in ZrO2 and its alloys."], "members": [{"member": "Hf0.5Zr0.5O2", "note": "In every method the polar cell lies 29 to 32% of the way from the pure phase to the tetragonal phase, so its piezoelectric constants can be far from an undistorted one's. Of two searches for the stress-free polar phase, before any neutral vacancy was added, the less distorted cell was kept, which lay 28% of the way to another phase or variant. The other, at 31%, was 32 meV per formula unit lower in r²SCAN+rVV10. The polar phase's ions don't respond linearly to fields of ±1 MV/cm in r²SCAN+rVV10, so its linear values may hold only for much smaller ones.", "r²SCAN+rVV10": 38.5, "r²SCAN": 35.7, "PBEsol": 36.5, "LDA": 36.5, "HSE06": 36.4}, {"member": "HfO2", "note": "In r²SCAN+rVV10 the polar cell lies 25% of the way from the pure phase to the tetragonal phase, so its piezoelectric constants can be far from an undistorted one's.", "r²SCAN+rVV10": 29.3, "r²SCAN": 29.7}], "agreement": {"margin": 0.4, "all methods": {"on_each_member's_sign": {"agree": 2, "disagree": 0}, "on_each_pair's_order": {"agree": 1, "disagree": 0}}, "r²SCAN against r²SCAN+rVV10": {"on_each_member's_sign": {"agree": 2, "disagree": 0}, "on_each_pair's_order": {"agree": 1, "disagree": 0}, "mean_difference": -1.2, "mean_absolute_difference_as_percent_of_the_mean_size": 4.7, "mean_absolute_difference_in_changes_between_members_as_percent_of_their_mean_size": 34.8}}}, {"quantity": "the polar phase's e33, in C/m²", "methods_and_checks": ["DFT, for one domain at 0 K, from structures that the learned potential PET-MAD proposed. Each functional has its own relaxations. Signs are for an axis along the polarisation, as counted from the fluorite structure. This quantity wasn't checked against measurements in HfO2 or ZrO2."], "members": [{"member": "Hf0.5Zr0.5O2", "note": "In every method the polar cell lies 29 to 32% of the way from the pure phase to the tetragonal phase, so its piezoelectric constants can be far from an undistorted one's. Of two searches for the stress-free polar phase, before any neutral vacancy was added, the less distorted cell was kept, which lay 28% of the way to another phase or variant. The other, at 31%, was 32 meV per formula unit lower in r²SCAN+rVV10. The polar phase's ions don't respond linearly to fields of ±1 MV/cm in r²SCAN+rVV10, so its linear values may hold only for much smaller ones.", "r²SCAN+rVV10": -1.79, "r²SCAN": -0.34, "PBEsol": -1.51, "LDA": -2.12, "HSE06": 0.58}, {"member": "HfO2", "note": "In r²SCAN+rVV10 the polar cell lies 25% of the way from the pure phase to the tetragonal phase, so its piezoelectric constants can be far from an undistorted one's.", "r²SCAN+rVV10": -2.01, "r²SCAN": -2.07}], "agreement": {"margin": 0.015, "all methods": {"on_each_member's_sign": {"agree": 1, "disagree": 1}, "on_each_pair's_order": {"agree": 1, "disagree": 0}}, "r²SCAN against r²SCAN+rVV10": {"on_each_member's_sign": {"agree": 2, "disagree": 0}, "on_each_pair's_order": {"agree": 1, "disagree": 0}, "mean_difference": 0.695, "mean_absolute_difference_as_percent_of_the_mean_size": 39.7, "mean_absolute_difference_in_changes_between_members_as_percent_of_their_mean_size": 686.4}}}, {"quantity": "the polar phase's d33 with its plane clamped, in pm/V", "methods_and_checks": ["DFT, for one domain at 0 K, from structures that the learned potential PET-MAD proposed. Each functional has its own relaxations. Signs are for an axis along the polarisation, as counted from the fluorite structure. This quantity wasn't checked against measurements in HfO2 or ZrO2."], "members": [{"member": "Hf0.5Zr0.5O2", "note": "In every method the polar cell lies 29 to 32% of the way from the pure phase to the tetragonal phase, so its piezoelectric constants can be far from an undistorted one's. Of two searches for the stress-free polar phase, before any neutral vacancy was added, the less distorted cell was kept, which lay 28% of the way to another phase or variant. The other, at 31%, was 32 meV per formula unit lower in r²SCAN+rVV10. The polar phase's softest strain has a modulus of 19 GPa in r²SCAN+rVV10, 23 GPa in r²SCAN, 12 GPa in PBEsol, 30 GPa in LDA and 10 GPa in HSE06, so the constants d that involve it are uncertain. The polar phase's ions don't respond linearly to fields of ±1 MV/cm in r²SCAN+rVV10, so its linear values may hold only for much smaller ones.", "r²SCAN+rVV10": -5.73, "r²SCAN": -1.44, "PBEsol": -6.38, "LDA": -5.91, "HSE06": 1.28}, {"member": "HfO2", "note": "In r²SCAN+rVV10 the polar cell lies 25% of the way from the pure phase to the tetragonal phase, so its piezoelectric constants can be far from an undistorted one's.", "r²SCAN+rVV10": -6.04, "r²SCAN": -6.48}], "agreement": {"margin": 0.05, "all methods": {"on_each_member's_sign": {"agree": 1, "disagree": 1}, "on_each_pair's_order": {"agree": 1, "disagree": 0}}, "r²SCAN against r²SCAN+rVV10": {"on_each_member's_sign": {"agree": 2, "disagree": 0}, "on_each_pair's_order": {"agree": 1, "disagree": 0}, "mean_difference": 1.93, "mean_absolute_difference_as_percent_of_the_mean_size": 40.2, "mean_absolute_difference_in_changes_between_members_as_percent_of_their_mean_size": 1525.8}}}, {"quantity": "the tetragonal phase's mean static permittivity", "methods_and_checks": ["DFT, for one domain at 0 K, from structures that the learned potential PET-MAD proposed. Each functional has its own relaxations. Against measurements, the static permittivity of stress-free cells in r²SCAN+rVV10 had errors of −31 to +145% (8 values) in HfO2 and its alloys and −11 to +27% (6 values) in ZrO2 and its alloys."], "members": [{"member": "Hf0.5Zr0.5O2", "note": "In every method the tetragonal cell has distorted with the cell's own period, and only 50 to 61% of the Hf and Zr that could have eight bonds keep them. That can halve its permittivity. In r²SCAN+rVV10 the tetragonal cell would deform if it were wholly free, so its permittivity is only that of a held cell. The other methods weren't tested for that.", "PBEsol": 47.9, "LDA": 41.1, "HSE06": 49.8}, {"member": "HfO2", "note": "In every method the tetragonal cell has distorted with the cell's own period, and only 21 to 57% of the Hf and Zr that could have eight bonds keep them. That can halve its permittivity. In r²SCAN+rVV10 the tetragonal cell would deform if it were wholly free, so its permittivity is only that of a held cell. The other methods weren't tested for that.", "PBEsol": 76.3, "LDA": 43.6, "HSE06": 30.8}]}, {"quantity": "the monoclinic phase's mean static permittivity", "methods_and_checks": ["DFT, for one domain at 0 K, from structures that the learned potential PET-MAD proposed. Each functional has its own relaxations. Against measurements, the static permittivity of stress-free cells in r²SCAN+rVV10 had errors of −31 to +145% (8 values) in HfO2 and its alloys and −11 to +27% (6 values) in ZrO2 and its alloys."], "members": [{"member": "Hf0.5Zr0.5O2", "r²SCAN+rVV10": 19.5, "r²SCAN": 22.1, "PBEsol": 20.6, "LDA": 18.8, "HSE06": 18.7}, {"member": "HfO2", "r²SCAN+rVV10": 18.3, "r²SCAN": 19.4, "PBEsol": 19.2, "LDA": 17.9, "HSE06": 17.6}], "agreement": {"margin": 0.2, "all methods": {"on_each_member's_sign": {"agree": 2, "disagree": 0}, "on_each_pair's_order": {"agree": 1, "disagree": 0}}, "r²SCAN against r²SCAN+rVV10": {"on_each_member's_sign": {"agree": 2, "disagree": 0}, "on_each_pair's_order": {"agree": 1, "disagree": 0}, "mean_difference": 1.85, "mean_absolute_difference_as_percent_of_the_mean_size": 9.8, "mean_absolute_difference_in_changes_between_members_as_percent_of_their_mean_size": 125.0}, "PBEsol against r²SCAN+rVV10": {"on_each_member's_sign": {"agree": 2, "disagree": 0}, "on_each_pair's_order": {"agree": 1, "disagree": 0}, "mean_difference": 1.0, "mean_absolute_difference_as_percent_of_the_mean_size": 5.3, "mean_absolute_difference_in_changes_between_members_as_percent_of_their_mean_size": 16.7}, "LDA against r²SCAN+rVV10": {"on_each_member's_sign": {"agree": 2, "disagree": 0}, "on_each_pair's_order": {"agree": 1, "disagree": 0}, "mean_difference": -0.55, "mean_absolute_difference_as_percent_of_the_mean_size": 2.9, "mean_absolute_difference_in_changes_between_members_as_percent_of_their_mean_size": 25.0}, "HSE06 against r²SCAN+rVV10": {"on_each_member's_sign": {"agree": 2, "disagree": 0}, "on_each_pair's_order": {"agree": 1, "disagree": 0}, "mean_difference": -0.75, "mean_absolute_difference_as_percent_of_the_mean_size": 4.0, "mean_absolute_difference_in_changes_between_members_as_percent_of_their_mean_size": 8.3}}}]}